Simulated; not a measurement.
{"formula": "KAgCO3", "space_group": "Ibca", "property": "band gap under pressure", "method": {"name": "r²SCAN, from cells of slightly less and more volume with the shape and atoms relaxed, at 0 K", "program": "dft", "known_error": "In our tests of r²SCAN on nine mostly stiff crystals without moments, the gap's dE/d ln V was on average 1.0 eV from the measured one and its dE/dP 7 meV per GPa, though a soft crystal's error per GPa can be many times that."}, "notes": ["The remaining notes are on the crystal's structure and ground state.", "r²SCAN puts Cu's and Ag's filled d levels too high, so such a compound's gap is typically 0.8 to 1.5 eV too narrow, and can close."], "caution": "Some of these results are doubtful; see the notes after them.", "structure": {"cell": {"a": 5.686, "b": 5.882, "c": 20.579}, "sites": [["K", "8e", 0, 0.25, 0.1807], ["Ag", "8d", 0.25, 0.1351, 0], ["C", "8e", 0, 0.25, 0.3727], ["O", "8e", 0, 0.25, 0.3108], ["O", "16f", 0.1431, 0.115, 0.9028]], "relaxed_in": "r²SCAN", "starting_structure": "a measured one from the Crystallography Open Database"}, "values": {"gap_slope_with_pressure_meV_per_GPa": 16.3, "gap_slope_with_log_volume_eV": -0.59, "least_direct_gap_slope_with_log_volume_eV": -0.74, "hydrostatic_bulk_modulus_GPa": 36.5}, "ground_state": {"method": "r²SCAN", "program": "dft", "energy_above_hull_meV_per_atom": 0, "band_gap_eV": 2.68, "magnetic_order": "none"}, "notes_on_the_results": {"notes": ["With 2% less and more volume (steps of 0.02 in ln V), and the shape and atoms relaxed, the pressure changes by +0.78 and −0.68 GPa, which is a bulk modulus of 36.5 GPa. Each 1% of volume changes a by 0.43%, b by 0.48% and c by 0.09%.", "The r²SCAN gap changes by +12 meV when squeezed and by −12 meV when stretched, so dE/d ln V is −0.59 eV and dE/dP is 16.3 meV per GPa.", "The least direct gap changes by +15 meV when squeezed and by −15 meV when stretched, so its dE/d ln V is −0.74 eV and its dE/dP is 20.4 meV per GPa.", "A slope of under 1 eV in the volume is within the method's error, so even its sign is unsure."]}, "run_times": {"this_property": ["r²SCAN relaxation in a fixed cell, 6 runs (24 atoms, 147 k-points): from 13 s (2 steps) to 27 s (6 steps) on 16 vCPUs (AMD EPYC), summing to 1.9 min.", "r²SCAN single point with band energies, 3 runs (24 atoms, 32 k-points, bands at 31 k-points): 7 to 11 s each on 16 vCPUs (AMD EPYC), summing to 26 s.", "Together these used 38 vCPU-minutes."]}}